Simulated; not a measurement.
{"formula": "NaIO4", "space_group": "I4_1/a", "property": "the electronic and static permittivities, Born charges and optical vibrations at Γ", "method": {"name": "the dielectric response, starting from the crystal as relaxed in HSE06", "program": "our DFT code", "run_in": "HSE06", "as_run": ["Our DFT code calculated the response to a field and the vibrations at Γ by perturbation theory in HSE06, for the relaxed crystal. The force constants come from a coarser k-mesh than usual, and are corrected by the change that r²SCAN shows between the two."], "by_quantity": ["birefringence: HSE06, of the electrons alone, at long wavelengths; in size", "refractive index: HSE06, of the electrons alone, at long wavelengths"], "in_general": "Perturbation theory gives the electronic permittivity and, except in most magnets, the Born charges. Where it can't take the ground state's functional, another stands in. Harmonic vibrations give the ions' part. Against measurements, r²SCAN's electronic permittivity was typically 5% off (HSE06's 2%), at worst 31% high or 66% low, and the top frequency 3%. Across 120 crystals, r²SCAN's static permittivity was typically 4% off below 20, and 21% above. Our DFT code gives the electrons' response and force constants. A repeat uses VASP. Our own scripts take slopes where runs give only forces or Berry phases, impose symmetry and sum rules, find the modes, and apply Gonze and Lee's formulas."}, "notes": ["Our DFT code calculated the response to a field and the vibrations at Γ by perturbation theory in HSE06, for the relaxed crystal. The force constants come from a coarser k-mesh than usual, and are corrected by the change that r²SCAN shows between the two."], "values": {"electronic_permittivity": 2.72, "static_permittivity": 8.5, "refractive_index": 1.649, "birefringence": 0.037, "lowest_optical_vibration_at_Γ_in_cm⁻¹": 90, "highest_vibration_at_Γ_without_the_longitudinal_shift_in_cm⁻¹": 875, "highest_vibration_at_Γ_with_the_longitudinal_shift_in_cm⁻¹": 900}, "structure": {"origin_choice": 2, "cell": {"a": 5.378, "c": 11.985}, "sites": [["Na", "4a", 0, 0.25, 0.125], ["I", "4b", 0, 0.25, 0.625], ["O", "16f", 0.1484, 0.0179, 0.7053]], "relaxed_in": "HSE06", "starting_structure": "a measured one from the Crystallography Open Database"}, "notes_on_the_results": {"notes": ["Electronic permittivity ε∞, with the ions held: 2.68 in the plane of a and b and 2.80 along c, with a mean of 2.72. Well below the gap and above the vibrations, the mean gives a refractive index of 1.649, and the birefringence is 0.037, with the higher index for a field along c.", "Born charges in e, as means over directions: Na +1.30, I +3.63 (principal values +3.34, +3.34 and +4.21), O −1.23 (principal values −1.65, −1.08 and −0.97).", "Static permittivity, with the ions free and the cell held: 8.21 in the plane of a and b and 9.04 along c, with a mean of 8.49. Of the 5.77 that the ions add to the mean, 2.18 comes from the vibration at 120 cm⁻¹ (kinetic energy 70% O and 30% Na), 1.14 from that at 98 cm⁻¹ (89% Na) and 0.87 from that at 133 cm⁻¹ (59% Na and 35% O). The polar vibrations' mean frequency, weighted by what each adds and taken over inverse squares, is 130 cm⁻¹.", "Optical vibrations at Γ, without the longitudinal shift, run from 90 to 875 cm⁻¹, and number 33. The lowest one's kinetic energy is 70% I, 19% O and 11% Na, and the highest one's 84% O and 16% I. With the field that a long polar wave brings, the highest frequency in any direction is 900 cm⁻¹."]}, "run_times": {"this_calculation": ["Our DFT code, HSE06 DFPT Γ-point phonons with their ground state (12 atoms, 32 k-points): 7.4 min on 16 vCPUs (Intel Xeon).", "Our DFT code, r²SCAN DFPT Γ-point phonons with their ground state, 2 runs (12 atoms): 31 s (32 k-points) and 49 s (75 k-points) on 16 vCPUs (AMD EPYC).", "Our DFT code, HSE06 single point (12 atoms, 32 k-points): 17 s on 16 vCPUs (AMD EPYC).", "Our DFT code, HSE06 DFPT permittivity and Born charges with their ground state (12 atoms, 32 k-points): 2.1 min on 16 vCPUs (AMD EPYC).", "Together these used 3.0 vCPU-hours."]}}